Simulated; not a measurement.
{"series": "Core levels after adsorption of AlMeCl2 on the metals, nitrides and oxides that meet in selective deposition", "what_changes": "the surface", "about": "These values are gathered from the members' own records, and the series may have further members that aren't given here. A pair of members is compared in the methods that have both. The methods disagree on it if two put it in opposite orders, each by more than any stated margin, and it's otherwise too close to tell if one is within that margin. Signs are counted likewise. A percentage is null where the mean size is within the margin. Agreement between methods doesn't show that they're right.", "quantities": [{"quantity": "Al 2p3/2 binding energy from the Fermi level, in eV", "methods_and_checks": ["Plane-wave PAW DFT in VASP 6.6.1, as the difference of total energies with and without a core hole, corrected on a surface for the hole's periodic images. Each functional takes the same structure, which r²SCAN+rVV10 in our DFT code relaxed, mostly from a learned potential's proposal. Each element's binding energies are tied to one measured line, so the functionals' agreement on their size shows little, and it's their changes between members that test them. The runs have a frozen core, and on our test molecules r²SCAN's 2p shifts of Al, Si, P and S were on average 6 to 7% larger than all-electron PySCF's, by up to 0.6 eV, and some metals' were off by as large a share or more. A small shift whose initial- and final-state parts nearly cancel can be off by a larger one. A member with unlike atoms of an element gives the sort that its note names. Unless the quantity names an element, that atom can be of another element from one member to the next, as the one that binds comes first. Outside metals each face has its own zero, its vacuum level, so a change of binding energy between faces includes that of their potentials, and spectra wouldn't show it as it stands. Members can differ in their site and coverage, and their own records have the known errors."], "members": [{"member": "bare Cu(111)", "note": "2p3/2 of Al in AlMeCl2, bonded to C and 2 Cl, and to 3 Cu of the surface; its sort is unchecked against measurements", "r²SCAN": 73.31, "RPBE": 73.32, "PBEsol": 73.25}, {"member": "bare Ru(0001)", "note": "2p3/2 of Al in AlMeCl2, bonded to C and 2 Cl, and to 3 Ru of the surface; its sort is unchecked against measurements", "r²SCAN": 73.06, "RPBE": 73.07, "PBEsol": 73.0}, {"member": "Ru(0001), with a quarter layer of O in hcp hollows (2×2)", "note": "2p3/2 of Al in AlMeCl2, bonded to C and 2 Cl, and to O of the surface; its sort is unchecked against measurements", "r²SCAN": 74.19, "RPBE": 74.15, "PBEsol": 74.02}, {"member": "bare Mo(110)", "note": "2p3/2 of Al in AlMeCl2, bonded to C and 2 Cl, and to 2 Mo of the surface; its sort is unchecked against measurements", "r²SCAN": 73.21, "RPBE": 73.21, "PBEsol": 73.17}, {"member": "bare TiN(100)", "note": "2p3/2 of Al in AlMeCl2, bonded to C and 2 Cl, and to N of the surface; its sort is unchecked against measurements", "r²SCAN": 74.75, "RPBE": 74.59, "PBEsol": 74.45}], "agreement": {"margin": 0.1, "all methods": {"on_each_member's_sign": {"agree": 5, "disagree": 0}, "on_each_pair's_order": {"agree": 9, "disagree": 0, "too_close_to_tell": 1}}, "RPBE against r²SCAN": {"on_each_member's_sign": {"agree": 5, "disagree": 0}, "on_each_pair's_order": {"agree": 9, "disagree": 0, "too_close_to_tell": 1}, "mean_difference": -0.036, "mean_absolute_difference_as_percent_of_the_mean_size": 0.1, "mean_absolute_difference_in_changes_between_members_as_percent_of_their_mean_size": 8.9}, "PBEsol against r²SCAN": {"on_each_member's_sign": {"agree": 5, "disagree": 0}, "on_each_pair's_order": {"agree": 9, "disagree": 0, "too_close_to_tell": 1}, "mean_difference": -0.126, "mean_absolute_difference_as_percent_of_the_mean_size": 0.2, "mean_absolute_difference_in_changes_between_members_as_percent_of_their_mean_size": 14.4}}}, {"quantity": "shift from free AlMeCl2's Al bonded to C and 2 Cl, in eV", "methods_and_checks": ["Plane-wave PAW DFT in VASP 6.6.1, as the difference of total energies with and without a core hole, corrected on a surface for the hole's periodic images. Each functional takes the same structure, which r²SCAN+rVV10 in our DFT code relaxed, mostly from a learned potential's proposal. Each element's binding energies are tied to one measured line, so the functionals' agreement on their size shows little, and it's their changes between members that test them. The runs have a frozen core, and on our test molecules r²SCAN's 2p shifts of Al, Si, P and S were on average 6 to 7% larger than all-electron PySCF's, by up to 0.6 eV, and some metals' were off by as large a share or more. A small shift whose initial- and final-state parts nearly cancel can be off by a larger one. A member with unlike atoms of an element gives the sort that its note names. Unless the quantity names an element, that atom can be of another element from one member to the next, as the one that binds comes first. Outside metals each face has its own zero, its vacuum level, so a change of binding energy between faces includes that of their potentials, and spectra wouldn't show it as it stands. Members can differ in their site and coverage, and their own records have the known errors."], "members": [{"member": "bare Cu(111)", "note": "2p3/2 of Al in AlMeCl2, bonded to C and 2 Cl, and to 3 Cu of the surface; counted from free AlMeCl2's Al bonded to C and 2 Cl; its sort is unchecked against measurements", "r²SCAN": -3.38, "RPBE": -3.43, "PBEsol": -3.21}, {"member": "bare Ru(0001)", "note": "2p3/2 of Al in AlMeCl2, bonded to C and 2 Cl, and to 3 Ru of the surface; counted from free AlMeCl2's Al bonded to C and 2 Cl; its sort is unchecked against measurements", "r²SCAN": -3.43, "RPBE": -3.43, "PBEsol": -3.21}, {"member": "Ru(0001), with a quarter layer of O in hcp hollows (2×2)", "note": "2p3/2 of Al in AlMeCl2, bonded to C and 2 Cl, and to O of the surface; counted from free AlMeCl2's Al bonded to C and 2 Cl; its sort is unchecked against measurements", "r²SCAN": -2.14, "RPBE": -2.19, "PBEsol": -2.07}, {"member": "bare Mo(110)", "note": "2p3/2 of Al in AlMeCl2, bonded to C and 2 Cl, and to 2 Mo of the surface; counted from free AlMeCl2's Al bonded to C and 2 Cl; its sort is unchecked against measurements", "r²SCAN": -3.7, "RPBE": -3.7, "PBEsol": -3.48}, {"member": "bare TiN(100)", "note": "2p3/2 of Al in AlMeCl2, bonded to C and 2 Cl, and to N of the surface; counted from free AlMeCl2's Al bonded to C and 2 Cl; its sort is unchecked against measurements", "r²SCAN": -4.08, "RPBE": -4.14, "PBEsol": -4.03}, {"member": "β-Si₃N₄(0001) with 6.0 NH₂ and 6.0 NH per nm²", "note": "2p3/2 of Al in AlMeCl2, bonded to C and 2 Cl, and to N of the surface; counted from free AlMeCl2's Al bonded to C and 2 Cl; its sort is unchecked against measurements", "r²SCAN": -3.53, "HSE06": -3.59, "PBEsol": -3.56}, {"member": "hydroxylated α-Al₂O₃(0001), with 15.3 bridging OH per nm²", "note": "2p3/2 of Al in AlMeCl2, bonded to C and 2 Cl, and to O of the surface; counted from free AlMeCl2's Al bonded to C and 2 Cl; its sort is unchecked against measurements", "r²SCAN": -2.85, "HSE06": -2.92, "PBEsol": -2.87}, {"member": "hydroxylated monoclinic HfO₂(-111), with 2.3 terminal OH and 2.3 bridging OH per nm²", "note": "2p3/2 of Al in AlMeCl2, bonded to C and 2 Cl, and to 2 O of the surface; counted from free AlMeCl2's Al bonded to C and 2 Cl; its sort is unchecked against measurements", "r²SCAN": -2.52, "HSE06": -2.53, "PBEsol": -2.58}, {"member": "amorphous SiO₂ with 4.1 OH per nm²", "note": "2p3/2 of Al in AlMeCl2, bonded to C and 2 Cl, and to O of the surface; counted from free AlMeCl2's Al bonded to C and 2 Cl; its sort is unchecked against measurements", "r²SCAN": -1.35, "HSE06": -1.38, "PBEsol": -1.38}, {"member": "α-cristobalite SiO₂(101) with 4.9 single silanols per nm²", "note": "2p3/2 of Al in AlMeCl2, bonded to C and 2 Cl, and to O of the surface; counted from free AlMeCl2's Al bonded to C and 2 Cl; its sort is unchecked against measurements", "r²SCAN": -1.32, "HSE06": -1.35, "PBEsol": -1.35}, {"member": "α-cristobalite SiO₂(101) with 2.4 OSiMe₃ and 2.4 OH per nm²", "note": "2p3/2 of Al in AlMeCl2, bonded to C and 2 Cl, and to O of the surface; counted from free AlMeCl2's Al bonded to C and 2 Cl; its sort is unchecked against measurements", "r²SCAN": -2.13, "HSE06": -2.18, "PBEsol": -2.2}], "agreement": {"margin": 0.1, "all methods": {"on_each_member's_sign": {"agree": 11, "disagree": 0}, "on_each_pair's_order": {"agree": 50, "disagree": 0, "too_close_to_tell": 5}}, "PBEsol against r²SCAN": {"on_each_member's_sign": {"agree": 11, "disagree": 0}, "on_each_pair's_order": {"agree": 50, "disagree": 0, "too_close_to_tell": 5}, "mean_difference": 0.0445, "mean_absolute_difference_as_percent_of_the_mean_size": 3.2, "mean_absolute_difference_in_changes_between_members_as_percent_of_their_mean_size": 11.2}, "HSE06 against r²SCAN": {"on_each_member's_sign": {"agree": 6, "disagree": 0}, "on_each_pair's_order": {"agree": 14, "disagree": 0, "too_close_to_tell": 1}, "mean_difference": -0.0417, "mean_absolute_difference_as_percent_of_the_mean_size": 1.8, "mean_absolute_difference_in_changes_between_members_as_percent_of_their_mean_size": 2.6}, "RPBE against r²SCAN": {"on_each_member's_sign": {"agree": 5, "disagree": 0}, "on_each_pair's_order": {"agree": 9, "disagree": 0, "too_close_to_tell": 1}, "mean_difference": -0.032, "mean_absolute_difference_as_percent_of_the_mean_size": 1.0, "mean_absolute_difference_in_changes_between_members_as_percent_of_their_mean_size": 4.0}}}, {"quantity": "Cl 2p3/2 binding energy from the Fermi level, in eV", "methods_and_checks": ["Plane-wave PAW DFT in VASP 6.6.1, as the difference of total energies with and without a core hole, corrected on a surface for the hole's periodic images. Each functional takes the same structure, which r²SCAN+rVV10 in our DFT code relaxed, mostly from a learned potential's proposal. Each element's binding energies are tied to one measured line, so the functionals' agreement on their size shows little, and it's their changes between members that test them. The runs have a frozen core, and on our test molecules r²SCAN's 2p shifts of Al, Si, P and S were on average 6 to 7% larger than all-electron PySCF's, by up to 0.6 eV, and some metals' were off by as large a share or more. A small shift whose initial- and final-state parts nearly cancel can be off by a larger one. A member with unlike atoms of an element gives the sort that its note names. Unless the quantity names an element, that atom can be of another element from one member to the next, as the one that binds comes first. Outside metals each face has its own zero, its vacuum level, so a change of binding energy between faces includes that of their potentials, and spectra wouldn't show it as it stands. Members can differ in their site and coverage, and their own records have the known errors."], "members": [{"member": "bare Cu(111)", "note": "2p3/2 of Cl in AlMeCl2, bonded to Al, and to Cu of the surface; its sort is unchecked against measurements", "r²SCAN": 198.57, "RPBE": 198.6, "PBEsol": 198.58}, {"member": "bare Ru(0001)", "note": "2p3/2 of Cl in AlMeCl2, bonded to Al, and to Ru of the surface; its sort is unchecked against measurements", "r²SCAN": 198.65, "RPBE": 198.67, "PBEsol": 198.67}, {"member": "Ru(0001), with a quarter layer of O in hcp hollows (2×2)", "note": "2p3/2 of Cl in AlMeCl2, bonded to Al, and to Ru of the surface; its sort is unchecked against measurements", "r²SCAN": 198.83, "RPBE": 198.85, "PBEsol": 198.83}, {"member": "bare Mo(110)", "note": "2p3/2 of Cl in AlMeCl2, bonded to Al, and to 2 Mo of the surface; its sort is unchecked against measurements", "r²SCAN": 199.33, "RPBE": 199.34, "PBEsol": 199.36}, {"member": "bare TiN(100)", "note": "2p3/2 of Cl in AlMeCl2, bonded to Al, and to Ti of the surface; its sort is unchecked against measurements", "r²SCAN": 200.15, "RPBE": 200.05, "PBEsol": 199.99}], "agreement": {"margin": 0.1, "all methods": {"on_each_member's_sign": {"agree": 5, "disagree": 0}, "on_each_pair's_order": {"agree": 9, "disagree": 0, "too_close_to_tell": 1}}, "RPBE against r²SCAN": {"on_each_member's_sign": {"agree": 5, "disagree": 0}, "on_each_pair's_order": {"agree": 9, "disagree": 0, "too_close_to_tell": 1}, "mean_difference": -0.004, "mean_absolute_difference_as_percent_of_the_mean_size": 0.0, "mean_absolute_difference_in_changes_between_members_as_percent_of_their_mean_size": 7.0}, "PBEsol against r²SCAN": {"on_each_member's_sign": {"agree": 5, "disagree": 0}, "on_each_pair's_order": {"agree": 9, "disagree": 0, "too_close_to_tell": 1}, "mean_difference": -0.02, "mean_absolute_difference_as_percent_of_the_mean_size": 0.0, "mean_absolute_difference_in_changes_between_members_as_percent_of_their_mean_size": 10.4}}}, {"quantity": "shift from free AlMeCl2's Cl bonded to Al, in eV", "methods_and_checks": ["Plane-wave PAW DFT in VASP 6.6.1, as the difference of total energies with and without a core hole, corrected on a surface for the hole's periodic images. Each functional takes the same structure, which r²SCAN+rVV10 in our DFT code relaxed, mostly from a learned potential's proposal. Each element's binding energies are tied to one measured line, so the functionals' agreement on their size shows little, and it's their changes between members that test them. The runs have a frozen core, and on our test molecules r²SCAN's 2p shifts of Al, Si, P and S were on average 6 to 7% larger than all-electron PySCF's, by up to 0.6 eV, and some metals' were off by as large a share or more. A small shift whose initial- and final-state parts nearly cancel can be off by a larger one. A member with unlike atoms of an element gives the sort that its note names. Unless the quantity names an element, that atom can be of another element from one member to the next, as the one that binds comes first. Outside metals each face has its own zero, its vacuum level, so a change of binding energy between faces includes that of their potentials, and spectra wouldn't show it as it stands. Members can differ in their site and coverage, and their own records have the known errors."], "members": [{"member": "bare Cu(111)", "note": "2p3/2 of Cl in AlMeCl2, bonded to Al, and to Cu of the surface; counted from free AlMeCl2's Cl bonded to Al; its sort is unchecked against measurements", "r²SCAN": -2.47, "RPBE": -2.6, "PBEsol": -2.4}, {"member": "bare Ru(0001)", "note": "2p3/2 of Cl in AlMeCl2, bonded to Al, and to Ru of the surface; counted from free AlMeCl2's Cl bonded to Al; its sort is unchecked against measurements", "r²SCAN": -2.2, "RPBE": -2.28, "PBEsol": -2.07}, {"member": "Ru(0001), with a quarter layer of O in hcp hollows (2×2)", "note": "2p3/2 of Cl in AlMeCl2, bonded to Al, and to Ru of the surface; counted from free AlMeCl2's Cl bonded to Al; its sort is unchecked against measurements", "r²SCAN": -1.86, "RPBE": -1.95, "PBEsol": -1.77}, {"member": "bare Mo(110)", "note": "2p3/2 of Cl in AlMeCl2, bonded to Al, and to 2 Mo of the surface; counted from free AlMeCl2's Cl bonded to Al; its sort is unchecked against measurements", "r²SCAN": -1.93, "RPBE": -2.03, "PBEsol": -1.8}, {"member": "bare TiN(100)", "note": "2p3/2 of Cl in AlMeCl2, bonded to Al, and to Ti of the surface; counted from free AlMeCl2's Cl bonded to Al; its sort is unchecked against measurements", "r²SCAN": -3.04, "RPBE": -3.14, "PBEsol": -3.02}, {"member": "β-Si₃N₄(0001) with 6.0 NH₂ and 6.0 NH per nm²", "note": "2p3/2 of Cl in AlMeCl2, bonded to Al; counted from free AlMeCl2's Cl bonded to Al; its sort is unchecked against measurements", "r²SCAN": -2.98, "HSE06": -3.01, "PBEsol": -2.99}, {"member": "hydroxylated α-Al₂O₃(0001), with 15.3 bridging OH per nm²", "note": "2p3/2 of Cl in AlMeCl2, bonded to Al; counted from free AlMeCl2's Cl bonded to Al; its sort is unchecked against measurements", "r²SCAN": -2.48, "HSE06": -2.51, "PBEsol": -2.45}, {"member": "hydroxylated monoclinic HfO₂(-111), with 2.3 terminal OH and 2.3 bridging OH per nm²", "note": "2p3/2 of Cl in AlMeCl2, bonded to Al, and to Hf of the surface; the mean of 1 at -2.16 and 1 at -1.71 in r²SCAN; counted from free AlMeCl2's Cl bonded to Al; its sort is unchecked against measurements", "r²SCAN": -1.93, "HSE06": -1.92, "PBEsol": -1.94}, {"member": "amorphous SiO₂ with 4.1 OH per nm²", "note": "2p3/2 of Cl in AlMeCl2, bonded to Al; counted from free AlMeCl2's Cl bonded to Al; its sort is unchecked against measurements", "r²SCAN": -1.06, "HSE06": -1.06, "PBEsol": -1.05}, {"member": "α-cristobalite SiO₂(101) with 4.9 single silanols per nm²", "note": "2p3/2 of Cl in AlMeCl2, bonded to Al; counted from free AlMeCl2's Cl bonded to Al; its sort is unchecked against measurements", "r²SCAN": -1.09, "HSE06": -1.1, "PBEsol": -1.11}, {"member": "α-cristobalite SiO₂(101) with 2.4 OSiMe₃ and 2.4 OH per nm²", "note": "2p3/2 of Cl in AlMeCl2, bonded to Al; counted from free AlMeCl2's Cl bonded to Al; its sort is unchecked against measurements", "r²SCAN": -2.25, "HSE06": -2.29, "PBEsol": -2.3}], "agreement": {"margin": 0.1, "all methods": {"on_each_member's_sign": {"agree": 11, "disagree": 0}, "on_each_pair's_order": {"agree": 47, "disagree": 0, "too_close_to_tell": 8}}, "PBEsol against r²SCAN": {"on_each_member's_sign": {"agree": 11, "disagree": 0}, "on_each_pair's_order": {"agree": 47, "disagree": 0, "too_close_to_tell": 8}, "mean_difference": 0.0355, "mean_absolute_difference_as_percent_of_the_mean_size": 2.4, "mean_absolute_difference_in_changes_between_members_as_percent_of_their_mean_size": 9.6}, "HSE06 against r²SCAN": {"on_each_member's_sign": {"agree": 6, "disagree": 0}, "on_each_pair's_order": {"agree": 14, "disagree": 0, "too_close_to_tell": 1}, "mean_difference": -0.0167, "mean_absolute_difference_as_percent_of_the_mean_size": 1.0, "mean_absolute_difference_in_changes_between_members_as_percent_of_their_mean_size": 2.6}, "RPBE against r²SCAN": {"on_each_member's_sign": {"agree": 5, "disagree": 0}, "on_each_pair's_order": {"agree": 9, "disagree": 0, "too_close_to_tell": 1}, "mean_difference": -0.1, "mean_absolute_difference_as_percent_of_the_mean_size": 4.3, "mean_absolute_difference_in_changes_between_members_as_percent_of_their_mean_size": 3.8}}}, {"quantity": "C 1s binding energy from the Fermi level, in eV", "methods_and_checks": ["Plane-wave PAW DFT in VASP 6.6.1, as the difference of total energies with and without a core hole, corrected on a surface for the hole's periodic images. Each functional takes the same structure, which r²SCAN+rVV10 in our DFT code relaxed, mostly from a learned potential's proposal. Each element's binding energies are tied to one measured line, so the functionals' agreement on their size shows little, and it's their changes between members that test them. The runs have a frozen core, and on our test molecules r²SCAN's 2p shifts of Al, Si, P and S were on average 6 to 7% larger than all-electron PySCF's, by up to 0.6 eV, and some metals' were off by as large a share or more. A small shift whose initial- and final-state parts nearly cancel can be off by a larger one. A member with unlike atoms of an element gives the sort that its note names. Unless the quantity names an element, that atom can be of another element from one member to the next, as the one that binds comes first. Outside metals each face has its own zero, its vacuum level, so a change of binding energy between faces includes that of their potentials, and spectra wouldn't show it as it stands. Members can differ in their site and coverage, and their own records have the known errors."], "members": [{"member": "bare Cu(111)", "note": "1s of C in AlMeCl2, bonded to 3 H and Al; its sort is unchecked against measurements", "r²SCAN": 283.01, "RPBE": 283.12, "PBEsol": 283.1}, {"member": "bare Ru(0001)", "note": "1s of C in AlMeCl2, bonded to 3 H and Al; its sort is unchecked against measurements", "r²SCAN": 282.85, "RPBE": 282.97, "PBEsol": 282.94}, {"member": "Ru(0001), with a quarter layer of O in hcp hollows (2×2)", "note": "1s of C in AlMeCl2, bonded to 3 H and Al; its own record has a doubt; its sort is unchecked against measurements. With a hole in every cell the work function is under 2 eV, so the species probably draws too many electrons.", "r²SCAN": 283.67, "RPBE": 283.85, "PBEsol": 283.77}, {"member": "bare Mo(110)", "note": "1s of C in AlMeCl2, bonded to 3 H and Al; its own record has a doubt; its sort is unchecked against measurements", "r²SCAN": 283.34, "RPBE": 283.43, "PBEsol": 283.42}, {"member": "bare TiN(100)", "note": "1s of C in AlMeCl2, bonded to 3 H and Al; its sort is unchecked against measurements", "r²SCAN": 284.58, "RPBE": 284.53, "PBEsol": 284.47}], "agreement": {"margin": 0.1, "all methods": {"on_each_member's_sign": {"agree": 5, "disagree": 0}, "on_each_pair's_order": {"agree": 10, "disagree": 0}}, "RPBE against r²SCAN": {"on_each_member's_sign": {"agree": 5, "disagree": 0}, "on_each_pair's_order": {"agree": 10, "disagree": 0}, "mean_difference": 0.09, "mean_absolute_difference_as_percent_of_the_mean_size": 0.0, "mean_absolute_difference_in_changes_between_members_as_percent_of_their_mean_size": 11.9}, "PBEsol against r²SCAN": {"on_each_member's_sign": {"agree": 5, "disagree": 0}, "on_each_pair's_order": {"agree": 10, "disagree": 0}, "mean_difference": 0.05, "mean_absolute_difference_as_percent_of_the_mean_size": 0.0, "mean_absolute_difference_in_changes_between_members_as_percent_of_their_mean_size": 10.4}}}, {"quantity": "shift from free AlMeCl2's C bonded to 3 H and Al, in eV", "methods_and_checks": ["Plane-wave PAW DFT in VASP 6.6.1, as the difference of total energies with and without a core hole, corrected on a surface for the hole's periodic images. Each functional takes the same structure, which r²SCAN+rVV10 in our DFT code relaxed, mostly from a learned potential's proposal. Each element's binding energies are tied to one measured line, so the functionals' agreement on their size shows little, and it's their changes between members that test them. The runs have a frozen core, and on our test molecules r²SCAN's 2p shifts of Al, Si, P and S were on average 6 to 7% larger than all-electron PySCF's, by up to 0.6 eV, and some metals' were off by as large a share or more. A small shift whose initial- and final-state parts nearly cancel can be off by a larger one. A member with unlike atoms of an element gives the sort that its note names. Unless the quantity names an element, that atom can be of another element from one member to the next, as the one that binds comes first. Outside metals each face has its own zero, its vacuum level, so a change of binding energy between faces includes that of their potentials, and spectra wouldn't show it as it stands. Members can differ in their site and coverage, and their own records have the known errors."], "members": [{"member": "bare Cu(111)", "note": "1s of C in AlMeCl2, bonded to 3 H and Al; counted from free AlMeCl2's C bonded to 3 H and Al; its sort is unchecked against measurements", "r²SCAN": -2.51, "RPBE": -2.61, "PBEsol": -2.44}, {"member": "bare Ru(0001)", "note": "1s of C in AlMeCl2, bonded to 3 H and Al; counted from free AlMeCl2's C bonded to 3 H and Al; its sort is unchecked against measurements", "r²SCAN": -2.47, "RPBE": -2.51, "PBEsol": -2.36}, {"member": "Ru(0001), with a quarter layer of O in hcp hollows (2×2)", "note": "1s of C in AlMeCl2, bonded to 3 H and Al; counted from free AlMeCl2's C bonded to 3 H and Al; its own record has a doubt; its sort is unchecked against measurements. With a hole in every cell the work function is under 2 eV, so the species probably draws too many electrons.", "r²SCAN": -1.49, "RPBE": -1.48, "PBEsol": -1.39}, {"member": "bare Mo(110)", "note": "1s of C in AlMeCl2, bonded to 3 H and Al; counted from free AlMeCl2's C bonded to 3 H and Al; its own record has a doubt; its sort is unchecked against measurements", "r²SCAN": -2.4, "RPBE": -2.47, "PBEsol": -2.31}, {"member": "bare TiN(100)", "note": "1s of C in AlMeCl2, bonded to 3 H and Al; counted from free AlMeCl2's C bonded to 3 H and Al; its sort is unchecked against measurements", "r²SCAN": -3.09, "RPBE": -3.19, "PBEsol": -3.09}, {"member": "β-Si₃N₄(0001) with 6.0 NH₂ and 6.0 NH per nm²", "note": "1s of C in AlMeCl2, bonded to 3 H and Al; counted from free AlMeCl2's C bonded to 3 H and Al; its sort is unchecked against measurements", "r²SCAN": -2.96, "HSE06": -2.97, "PBEsol": -2.97}, {"member": "hydroxylated α-Al₂O₃(0001), with 15.3 bridging OH per nm²", "note": "1s of C in AlMeCl2, bonded to 3 H and Al; counted from free AlMeCl2's C bonded to 3 H and Al; its sort is unchecked against measurements", "r²SCAN": -2.6, "HSE06": -2.63, "PBEsol": -2.59}, {"member": "hydroxylated monoclinic HfO₂(-111), with 2.3 terminal OH and 2.3 bridging OH per nm²", "note": "1s of C in AlMeCl2, bonded to 3 H and Al; counted from free AlMeCl2's C bonded to 3 H and Al; its sort is unchecked against measurements", "r²SCAN": -2.6, "HSE06": -2.59, "PBEsol": -2.56}, {"member": "amorphous SiO₂ with 4.1 OH per nm²", "note": "1s of C in AlMeCl2, bonded to 3 H and Al; counted from free AlMeCl2's C bonded to 3 H and Al; its sort is unchecked against measurements", "r²SCAN": -1.32, "HSE06": -1.33, "PBEsol": -1.34}, {"member": "α-cristobalite SiO₂(101) with 4.9 single silanols per nm²", "note": "1s of C in AlMeCl2, bonded to 3 H and Al; counted from free AlMeCl2's C bonded to 3 H and Al; its sort is unchecked against measurements", "r²SCAN": -1.37, "HSE06": -1.37, "PBEsol": -1.37}, {"member": "α-cristobalite SiO₂(101) with 2.4 OSiMe₃ and 2.4 OH per nm²", "note": "1s of C in AlMeCl2, bonded to 3 H and Al; counted from free AlMeCl2's C bonded to 3 H and Al; its sort is unchecked against measurements", "r²SCAN": -2.05, "HSE06": -2.06, "PBEsol": -2.08}], "agreement": {"margin": 0.1, "all methods": {"on_each_member's_sign": {"agree": 11, "disagree": 0}, "on_each_pair's_order": {"agree": 47, "disagree": 0, "too_close_to_tell": 8}}, "PBEsol against r²SCAN": {"on_each_member's_sign": {"agree": 11, "disagree": 0}, "on_each_pair's_order": {"agree": 47, "disagree": 0, "too_close_to_tell": 8}, "mean_difference": 0.0327, "mean_absolute_difference_as_percent_of_the_mean_size": 1.9, "mean_absolute_difference_in_changes_between_members_as_percent_of_their_mean_size": 8.4}, "HSE06 against r²SCAN": {"on_each_member's_sign": {"agree": 6, "disagree": 0}, "on_each_pair's_order": {"agree": 13, "disagree": 0, "too_close_to_tell": 2}, "mean_difference": -0.00833, "mean_absolute_difference_as_percent_of_the_mean_size": 0.5, "mean_absolute_difference_in_changes_between_members_as_percent_of_their_mean_size": 1.8}, "RPBE against r²SCAN": {"on_each_member's_sign": {"agree": 5, "disagree": 0}, "on_each_pair's_order": {"agree": 8, "disagree": 0, "too_close_to_tell": 2}, "mean_difference": -0.06, "mean_absolute_difference_as_percent_of_the_mean_size": 2.7, "mean_absolute_difference_in_changes_between_members_as_percent_of_their_mean_size": 8.5}}}, {"quantity": "shift from the substrate's own line, of a surface atom that the species has changed, in eV", "methods_and_checks": ["Plane-wave PAW DFT in VASP 6.6.1, as the difference of total energies with and without a core hole, corrected on a surface for the hole's periodic images. Each functional takes the same structure, which r²SCAN+rVV10 in our DFT code relaxed, mostly from a learned potential's proposal. Each element's binding energies are tied to one measured line, so the functionals' agreement on their size shows little, and it's their changes between members that test them. The runs have a frozen core, and on our test molecules r²SCAN's 2p shifts of Al, Si, P and S were on average 6 to 7% larger than all-electron PySCF's, by up to 0.6 eV, and some metals' were off by as large a share or more. A small shift whose initial- and final-state parts nearly cancel can be off by a larger one. A member with unlike atoms of an element gives the sort that its note names. Unless the quantity names an element, that atom can be of another element from one member to the next, as the one that binds comes first. Outside metals each face has its own zero, its vacuum level, so a change of binding energy between faces includes that of their potentials, and spectra wouldn't show it as it stands. Members can differ in their site and coverage, and their own records have the known errors."], "members": [{"member": "bare Cu(111)", "note": "2p3/2 of surface Cu bonded to 9 Cu, and to Cl and Al of the species; its sort is unchecked against measurements", "r²SCAN": -0.1, "RPBE": -0.11, "PBEsol": -0.1}, {"member": "bare Ru(0001)", "note": "3d5/2 of surface Ru bonded to 9 Ru, and to Cl and Al of the species; its sort is unchecked against measurements", "r²SCAN": -0.22, "RPBE": -0.21, "PBEsol": -0.19}, {"member": "Ru(0001), with a quarter layer of O in hcp hollows (2×2)", "note": "3d5/2 of surface Ru bonded to 9 Ru, and to Cl of the species; its sort is unchecked against measurements", "r²SCAN": -0.39, "RPBE": -0.36, "PBEsol": -0.33}, {"member": "bare Mo(110)", "note": "3d5/2 of surface Mo bonded to 10 Mo, and to Cl and Al of the species; its sort is unchecked against measurements", "r²SCAN": 0.0, "RPBE": -0.03, "PBEsol": -0.02}, {"member": "bare TiN(100)", "note": "2p3/2 of surface Ti bonded to 5 N, and to Cl of the species; its sort is unchecked against measurements", "r²SCAN": 0.07, "RPBE": 0.05, "PBEsol": 0.05}, {"member": "β-Si₃N₄(0001) with 6.0 NH₂ and 6.0 NH per nm²", "note": "1s of surface N bonded to 2 H and Si, and to Al of the species; its sort is unchecked against measurements", "r²SCAN": 2.51, "HSE06": 2.53, "PBEsol": 2.32}, {"member": "hydroxylated α-Al₂O₃(0001), with 15.3 bridging OH per nm²", "note": "1s of surface O bonded to H and Al, and to Al of the species; its sort is unchecked against measurements", "r²SCAN": 2.41, "HSE06": 2.42, "PBEsol": 2.24}, {"member": "hydroxylated monoclinic HfO₂(-111), with 2.3 terminal OH and 2.3 bridging OH per nm²", "note": "4f7/2 of surface Hf bonded to 6 O, and to Cl of the species; its sort is unchecked against measurements", "r²SCAN": 0.17, "HSE06": 0.18, "PBEsol": 0.15}, {"member": "amorphous SiO₂ with 4.1 OH per nm²", "note": "1s of surface O bonded to H and Si, and to Al of the species; its sort is unchecked against measurements", "r²SCAN": 1.06, "HSE06": 1.08, "PBEsol": 1.03}, {"member": "α-cristobalite SiO₂(101) with 4.9 single silanols per nm²", "note": "1s of surface O bonded to H and Si, and to Al of the species; its sort is unchecked against measurements", "r²SCAN": 1.89, "HSE06": 1.9, "PBEsol": 1.79}, {"member": "α-cristobalite SiO₂(101) with 2.4 OSiMe₃ and 2.4 OH per nm²", "note": "1s of surface O bonded to H and Si, and to Al of the species; its sort is unchecked against measurements", "r²SCAN": 2.21, "HSE06": 2.21, "PBEsol": 2.09}], "agreement": {"margin": 0.1, "all methods": {"on_each_member's_sign": {"agree": 8, "disagree": 0, "too_close_to_tell": 3}, "on_each_pair's_order": {"agree": 50, "disagree": 0, "too_close_to_tell": 5}}, "PBEsol against r²SCAN": {"on_each_member's_sign": {"agree": 8, "disagree": 0, "too_close_to_tell": 3}, "on_each_pair's_order": {"agree": 50, "disagree": 0, "too_close_to_tell": 5}, "mean_difference": -0.0527, "mean_absolute_difference_as_percent_of_the_mean_size": 6.9, "mean_absolute_difference_in_changes_between_members_as_percent_of_their_mean_size": 7.0}, "HSE06 against r²SCAN": {"on_each_member's_sign": {"agree": 6, "disagree": 0}, "on_each_pair's_order": {"agree": 14, "disagree": 0, "too_close_to_tell": 1}, "mean_difference": 0.0117, "mean_absolute_difference_as_percent_of_the_mean_size": 0.7, "mean_absolute_difference_in_changes_between_members_as_percent_of_their_mean_size": 0.8}, "RPBE against r²SCAN": {"on_each_member's_sign": {"agree": 2, "disagree": 0, "too_close_to_tell": 3}, "on_each_pair's_order": {"agree": 7, "disagree": 0, "too_close_to_tell": 3}, "mean_difference": -0.004, "mean_absolute_difference_as_percent_of_the_mean_size": 12.8, "mean_absolute_difference_in_changes_between_members_as_percent_of_their_mean_size": 13.2}}}, {"quantity": "Al 2p3/2 binding energy from the clean face's vacuum level, in eV", "methods_and_checks": ["Plane-wave PAW DFT in VASP 6.6.1, as the difference of total energies with and without a core hole, corrected on a surface for the hole's periodic images. Each functional takes the same structure, which r²SCAN+rVV10 in our DFT code relaxed, mostly from a learned potential's proposal. Each element's binding energies are tied to one measured line, so the functionals' agreement on their size shows little, and it's their changes between members that test them. The runs have a frozen core, and on our test molecules r²SCAN's 2p shifts of Al, Si, P and S were on average 6 to 7% larger than all-electron PySCF's, by up to 0.6 eV, and some metals' were off by as large a share or more. A small shift whose initial- and final-state parts nearly cancel can be off by a larger one. A member with unlike atoms of an element gives the sort that its note names. Unless the quantity names an element, that atom can be of another element from one member to the next, as the one that binds comes first. Outside metals each face has its own zero, its vacuum level, so a change of binding energy between faces includes that of their potentials, and spectra wouldn't show it as it stands. Members can differ in their site and coverage, and their own records have the known errors."], "members": [{"member": "β-Si₃N₄(0001) with 6.0 NH₂ and 6.0 NH per nm²", "note": "2p3/2 of Al in AlMeCl2, bonded to C and 2 Cl, and to N of the surface; its sort is unchecked against measurements", "r²SCAN": 78.01, "HSE06": 77.94, "PBEsol": 77.82}, {"member": "hydroxylated α-Al₂O₃(0001), with 15.3 bridging OH per nm²", "note": "2p3/2 of Al in AlMeCl2, bonded to C and 2 Cl, and to O of the surface; its sort is unchecked against measurements", "r²SCAN": 78.69, "HSE06": 78.62, "PBEsol": 78.51}, {"member": "hydroxylated monoclinic HfO₂(-111), with 2.3 terminal OH and 2.3 bridging OH per nm²", "note": "2p3/2 of Al in AlMeCl2, bonded to C and 2 Cl, and to 2 O of the surface; its sort is unchecked against measurements", "r²SCAN": 79.02, "HSE06": 79.0, "PBEsol": 78.81}, {"member": "amorphous SiO₂ with 4.1 OH per nm²", "note": "2p3/2 of Al in AlMeCl2, bonded to C and 2 Cl, and to O of the surface; its sort is unchecked against measurements", "r²SCAN": 80.19, "HSE06": 80.16, "PBEsol": 80.01}, {"member": "α-cristobalite SiO₂(101) with 4.9 single silanols per nm²", "note": "2p3/2 of Al in AlMeCl2, bonded to C and 2 Cl, and to O of the surface; its sort is unchecked against measurements", "r²SCAN": 80.23, "HSE06": 80.19, "PBEsol": 80.03}, {"member": "α-cristobalite SiO₂(101) with 2.4 OSiMe₃ and 2.4 OH per nm²", "note": "2p3/2 of Al in AlMeCl2, bonded to C and 2 Cl, and to O of the surface; its sort is unchecked against measurements", "r²SCAN": 79.41, "HSE06": 79.36, "PBEsol": 79.18}], "agreement": {"margin": 0.1, "all methods": {"on_each_member's_sign": {"agree": 6, "disagree": 0}, "on_each_pair's_order": {"agree": 14, "disagree": 0, "too_close_to_tell": 1}}, "HSE06 against r²SCAN": {"on_each_member's_sign": {"agree": 6, "disagree": 0}, "on_each_pair's_order": {"agree": 14, "disagree": 0, "too_close_to_tell": 1}, "mean_difference": -0.0467, "mean_absolute_difference_as_percent_of_the_mean_size": 0.1, "mean_absolute_difference_in_changes_between_members_as_percent_of_their_mean_size": 2.4}, "PBEsol against r²SCAN": {"on_each_member's_sign": {"agree": 6, "disagree": 0}, "on_each_pair's_order": {"agree": 14, "disagree": 0, "too_close_to_tell": 1}, "mean_difference": -0.198, "mean_absolute_difference_as_percent_of_the_mean_size": 0.3, "mean_absolute_difference_in_changes_between_members_as_percent_of_their_mean_size": 2.2}}}, {"quantity": "Cl 2p3/2 binding energy from the clean face's vacuum level, in eV", "methods_and_checks": ["Plane-wave PAW DFT in VASP 6.6.1, as the difference of total energies with and without a core hole, corrected on a surface for the hole's periodic images. Each functional takes the same structure, which r²SCAN+rVV10 in our DFT code relaxed, mostly from a learned potential's proposal. Each element's binding energies are tied to one measured line, so the functionals' agreement on their size shows little, and it's their changes between members that test them. The runs have a frozen core, and on our test molecules r²SCAN's 2p shifts of Al, Si, P and S were on average 6 to 7% larger than all-electron PySCF's, by up to 0.6 eV, and some metals' were off by as large a share or more. A small shift whose initial- and final-state parts nearly cancel can be off by a larger one. A member with unlike atoms of an element gives the sort that its note names. Unless the quantity names an element, that atom can be of another element from one member to the next, as the one that binds comes first. Outside metals each face has its own zero, its vacuum level, so a change of binding energy between faces includes that of their potentials, and spectra wouldn't show it as it stands. Members can differ in their site and coverage, and their own records have the known errors."], "members": [{"member": "β-Si₃N₄(0001) with 6.0 NH₂ and 6.0 NH per nm²", "note": "2p3/2 of Cl in AlMeCl2, bonded to Al; its sort is unchecked against measurements", "r²SCAN": 202.92, "HSE06": 202.88, "PBEsol": 202.92}, {"member": "hydroxylated α-Al₂O₃(0001), with 15.3 bridging OH per nm²", "note": "2p3/2 of Cl in AlMeCl2, bonded to Al; its sort is unchecked against measurements", "r²SCAN": 203.42, "HSE06": 203.37, "PBEsol": 203.45}, {"member": "hydroxylated monoclinic HfO₂(-111), with 2.3 terminal OH and 2.3 bridging OH per nm²", "note": "2p3/2 of Cl in AlMeCl2, bonded to Al, and to Hf of the surface; the mean of 1 at 203.75 and 1 at 204.18 in r²SCAN; its sort is unchecked against measurements", "r²SCAN": 203.96, "HSE06": 203.96, "PBEsol": 203.97}, {"member": "amorphous SiO₂ with 4.1 OH per nm²", "note": "2p3/2 of Cl in AlMeCl2, bonded to Al; its sort is unchecked against measurements", "r²SCAN": 204.83, "HSE06": 204.82, "PBEsol": 204.86}, {"member": "α-cristobalite SiO₂(101) with 4.9 single silanols per nm²", "note": "2p3/2 of Cl in AlMeCl2, bonded to Al; its sort is unchecked against measurements", "r²SCAN": 204.81, "HSE06": 204.78, "PBEsol": 204.8}, {"member": "α-cristobalite SiO₂(101) with 2.4 OSiMe₃ and 2.4 OH per nm²", "note": "2p3/2 of Cl in AlMeCl2, bonded to Al; its sort is unchecked against measurements", "r²SCAN": 203.64, "HSE06": 203.59, "PBEsol": 203.61}], "agreement": {"margin": 0.1, "all methods": {"on_each_member's_sign": {"agree": 6, "disagree": 0}, "on_each_pair's_order": {"agree": 14, "disagree": 0, "too_close_to_tell": 1}}, "HSE06 against r²SCAN": {"on_each_member's_sign": {"agree": 6, "disagree": 0}, "on_each_pair's_order": {"agree": 14, "disagree": 0, "too_close_to_tell": 1}, "mean_difference": -0.03, "mean_absolute_difference_as_percent_of_the_mean_size": 0.0, "mean_absolute_difference_in_changes_between_members_as_percent_of_their_mean_size": 2.7}, "PBEsol against r²SCAN": {"on_each_member's_sign": {"agree": 6, "disagree": 0}, "on_each_pair's_order": {"agree": 14, "disagree": 0, "too_close_to_tell": 1}, "mean_difference": 0.005, "mean_absolute_difference_as_percent_of_the_mean_size": 0.0, "mean_absolute_difference_in_changes_between_members_as_percent_of_their_mean_size": 3.1}}}, {"quantity": "C 1s binding energy from the clean face's vacuum level, in eV", "methods_and_checks": ["Plane-wave PAW DFT in VASP 6.6.1, as the difference of total energies with and without a core hole, corrected on a surface for the hole's periodic images. Each functional takes the same structure, which r²SCAN+rVV10 in our DFT code relaxed, mostly from a learned potential's proposal. Each element's binding energies are tied to one measured line, so the functionals' agreement on their size shows little, and it's their changes between members that test them. The runs have a frozen core, and on our test molecules r²SCAN's 2p shifts of Al, Si, P and S were on average 6 to 7% larger than all-electron PySCF's, by up to 0.6 eV, and some metals' were off by as large a share or more. A small shift whose initial- and final-state parts nearly cancel can be off by a larger one. A member with unlike atoms of an element gives the sort that its note names. Unless the quantity names an element, that atom can be of another element from one member to the next, as the one that binds comes first. Outside metals each face has its own zero, its vacuum level, so a change of binding energy between faces includes that of their potentials, and spectra wouldn't show it as it stands. Members can differ in their site and coverage, and their own records have the known errors."], "members": [{"member": "β-Si₃N₄(0001) with 6.0 NH₂ and 6.0 NH per nm²", "note": "1s of C in AlMeCl2, bonded to 3 H and Al; its sort is unchecked against measurements", "r²SCAN": 287.42, "HSE06": 287.45, "PBEsol": 287.5}, {"member": "hydroxylated α-Al₂O₃(0001), with 15.3 bridging OH per nm²", "note": "1s of C in AlMeCl2, bonded to 3 H and Al; its sort is unchecked against measurements", "r²SCAN": 287.77, "HSE06": 287.79, "PBEsol": 287.88}, {"member": "hydroxylated monoclinic HfO₂(-111), with 2.3 terminal OH and 2.3 bridging OH per nm²", "note": "1s of C in AlMeCl2, bonded to 3 H and Al; its sort is unchecked against measurements", "r²SCAN": 287.77, "HSE06": 287.83, "PBEsol": 287.91}, {"member": "amorphous SiO₂ with 4.1 OH per nm²", "note": "1s of C in AlMeCl2, bonded to 3 H and Al; its sort is unchecked against measurements", "r²SCAN": 289.05, "HSE06": 289.09, "PBEsol": 289.13}, {"member": "α-cristobalite SiO₂(101) with 4.9 single silanols per nm²", "note": "1s of C in AlMeCl2, bonded to 3 H and Al; its sort is unchecked against measurements", "r²SCAN": 289.0, "HSE06": 289.05, "PBEsol": 289.1}, {"member": "α-cristobalite SiO₂(101) with 2.4 OSiMe₃ and 2.4 OH per nm²", "note": "1s of C in AlMeCl2, bonded to 3 H and Al; its sort is unchecked against measurements", "r²SCAN": 288.32, "HSE06": 288.36, "PBEsol": 288.38}], "agreement": {"margin": 0.1, "all methods": {"on_each_member's_sign": {"agree": 6, "disagree": 0}, "on_each_pair's_order": {"agree": 13, "disagree": 0, "too_close_to_tell": 2}}, "HSE06 against r²SCAN": {"on_each_member's_sign": {"agree": 6, "disagree": 0}, "on_each_pair's_order": {"agree": 13, "disagree": 0, "too_close_to_tell": 2}, "mean_difference": 0.04, "mean_absolute_difference_as_percent_of_the_mean_size": 0.0, "mean_absolute_difference_in_changes_between_members_as_percent_of_their_mean_size": 2.1}, "PBEsol against r²SCAN": {"on_each_member's_sign": {"agree": 6, "disagree": 0}, "on_each_pair's_order": {"agree": 13, "disagree": 0, "too_close_to_tell": 2}, "mean_difference": 0.095, "mean_absolute_difference_as_percent_of_the_mean_size": 0.0, "mean_absolute_difference_in_changes_between_members_as_percent_of_their_mean_size": 4.1}}}]}